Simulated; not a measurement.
{"formula": "Na2CoFeF8", "space_group": "Cmmm", "property": "orbital make-up of the electronic states", "method": {"name": "r²SCAN+U (U = 2.3 eV on Co and 2.5 eV on Fe), with Löwdin's projections of the states", "program": "our DFT code", "known_error": "In our tests on eleven compounds of Cr to Ni, VASP's U, which acts on other orbitals than our DFT code's, gave the d states 1 to 9 points more of the valence edge, in one made the lowest empty state another band's, and moved the d states' centre up by up to 0.4 eV and the anion's p down by up to 0.6 in the five where those were compared, while another choice of orbitals often changes a share by 10 to 60% of itself."}, "notes": ["Our DFT code projects the states on free atoms' orbitals, made orthogonal by Löwdin's method, and our own script averages over energy, so counts and shares are approximate.", "A shell's centre is the mean energy of the middle 80% of its filled states, over all its element's atoms, and its marks are the means around their 10% and 90% points. Its count includes its share of the bonds, so a formally empty shell has one too.", "What a shell has below the lowest energy that is counted, as in the 2s bands of N, O and F, is left out, so its count can be short.", "Energies are from the valence-band top, and states are counted down to −12 eV. A shell may have gaps between its marks, so its centre is a mean and needn't be a level. Weight in a distant band can pull a mark far out, and the centre too.", "The U lowers the filled states of the shell that it acts on and raises the empty ones, so these figures depend on its size.", "The shares of the highest filled and the lowest empty state are means over any states that are degenerate with them. Those within 0.3 eV can differ, since a flatter band nearby can outweigh that state.", "The rest of the states lies in shells that aren't named, such as most elements' outer s, or in no orbital, as between the atoms. Most metals' empty p shells aren't projected on, so their neighbours' counts and shares take in part of that weight.", "The remaining notes are on the crystal's structure and ground state.", "In our tests on five chlorides and bromides, the gap in r²SCAN with a U was up to 1.5 eV too narrow. We have tested no fluoride, whose gap may be several eV too narrow.", "r²SCAN+U can choose the wrong magnetic order, or give one to a crystal that really has none."], "caution": "The crystal's structure or ground state is in some doubt; see the notes after the results.", "values": {"filled_shells": {"Co 3d": {"electrons_per_atom": 6.6, "centre_eV": -4.78, "lower_mark_eV": -6.8, "upper_mark_eV": -1.3}, "Fe 3d": {"electrons_per_atom": 5.5, "centre_eV": -5.41, "lower_mark_eV": -6.4, "upper_mark_eV": -1.6}, "F 2p": {"electrons_per_atom": 5.7, "centre_eV": -2.41, "lower_mark_eV": -4.4, "upper_mark_eV": -1.2}}, "shares_within_0.3_eV_of_the_valence_band_top_percent": {"F 2p": 69, "Fe 3d": 24, "Co 3d": 5, "the rest": 2}, "shares_within_0.3_eV_of_the_conduction_band_bottom_percent": {"Co 3d": 87, "F 2p": 13}, "shares_of_the_highest_filled_state_percent": {"F 2p": 68, "Fe 3d": 22, "Co 3d": 8, "the rest": 2}, "shares_of_the_lowest_empty_state_percent": {"Co 3d": 87, "F 2p": 13, "the rest": 1}, "other_spins_edge_below_the_valence_band_top_eV": 0.56, "other_spins_edge_above_the_conduction_band_bottom_eV": 1.32, "top_and_bottom_have_opposite_spins": false}, "structure": {"cell": {"a": 6.854, "b": 7.104, "c": 6.257}, "sites": [["Na", "4k", 0, 0, 0.2504], ["Co", "2b", 0.5, 0, 0], ["Fe", "2c", 0.5, 0, 0.5], ["F", "4g", 0.2354, 0, 0], ["F", "4h", 0.227, 0, 0.5], ["F", "8n", 0, 0.3234, 0.25]], "relaxed_in": "r²SCAN+U (U = 2.3 eV on Co and 2.5 eV on Fe)", "starting_structure": "a calculated one from the Alexandria database"}, "ground_state": {"method": "r²SCAN+U", "program": "our DFT code", "energy_above_hull_meV_per_atom": 24, "magnetic_order": "ferrimagnetic", "kind_of_order_is_decided_in_this_method": false}, "notes_on_the_results": {"notes": ["The remaining notes are on the crystal's structure and ground state.", "The magnetic order is undecided, since the lowest states are too close to rank with confidence.", "The gap depends on the order: in r²SCAN+U and on the same k-points, another state, with opposed spins and no net moment, has a gap that is 0.09 eV wider.", "The electrons with a U may settle in several states, and this is the lowest that a search found in this cell."]}, "run_times": {"this_property": ["Our DFT code, r²SCAN+U single point with density of states (12 atoms, 100 k-points, 1,089-point k-mesh for the density of states, spin-polarised): 29 s on 16 vCPUs (Intel Xeon)."]}}